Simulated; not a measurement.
{"formula": "MgZrRh2", "space_group": "Fm-3m", "property": "plasma frequency and Fermi velocity", "method": {"name": "r²SCAN", "program": "The DFT code and BoltzTraP2 26.3.1", "known_error": "In our tests on 28 metals, its plasma frequencies missed the measured ones by 13% in the median and were mostly too high, most of all in the magnets Fe and FeSn, at 1.7 and 2.6 times the measured."}, "notes": ["BoltzTraP2 interpolated the bands from 256 irreducible k-points. The sums over the Fermi surface are at 300 K, without spin–orbit coupling. The plasma frequency is Drude's, unscreened. All electrons are taken to have one mean free path λ, which isn't calculated. Correlations that make electrons heavier are left out."], "structure": {"cell": {"a": 6.367}, "sites": [["Mg", "4a", 0, 0, 0], ["Zr", "4b", 0.5, 0.5, 0.5], ["Rh", "8c", 0.25, 0.25, 0.25]], "relaxed_in": "r²SCAN", "starting_structure": "a calculated one from the Open Quantum Materials Database"}, "values": {"plasma_frequency_eV": 3.38, "rms_fermi_velocity_1e5_m_per_s": 5.28, "resistivity_times_mean_free_path_1e-16_ohm_m2": 24.8}, "ground_state": {"method": "r²SCAN", "program": "dft", "energy_above_hull_meV_per_atom": 0, "magnetic_order": "none"}, "notes_on_the_results": {"notes": ["On their own k-mesh, these sums have 0.25 states per eV and atom at the Fermi level."]}, "run_times": {"this_property": ["r²SCAN single point with band energies, 5 runs (4 atoms, 9×9×9 k-mesh): from 6 s (bands at 47 k-points) to 10 s (bands at 320 k-points) on 4 vCPUs (AMD EPYC), summing to 40 s.", "BoltzTraP2, band interpolation and Boltzmann transport, 3 runs (4 atoms, 3 bands): from 8 s (47 irreducible k-points) to 9 s (256 irreducible k-points) on 4 vCPUs (AMD EPYC), summing to 25 s.", "Together these used 4.3 vCPU-minutes."]}}